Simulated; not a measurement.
{"formula": "Sn2SeS3", "space_group": "Cm", "property": "second-order optical susceptibility", "method": {"name": "r²SCAN perturbation theory to third order, for the electrons at low frequency with the ions held, on the structure from r²SCAN+rVV10", "program": "The DFT code, with our own scripts for the figures over directions", "known_error": "In our tests on CdTe, ZnGeP₂, GaAs and ZnO, whose gaps in r²SCAN are under 1.5 eV, the largest entries were 1.2, 1.2, 1.35 and 3.2 times those measured with infrared light (ZnO's by Zu et al., arXiv:2304.14532), and a smaller entry was far rougher."}, "notes": ["The response has local fields but no excitons, and keeps r²SCAN's own gap, which is about 1.4 eV on its k-mesh, though a mesh can miss the band edges.", "d is half of χ⁽²⁾, in Voigt's notation with x along a, y along b and z normal to both. Symmetry, and Kleinman's at low frequency, gives the entries that aren't listed, and all change sign in the inverted crystal.", "A powder's d is Kurtz and Perry's root mean square over orientations, which ignores phase matching. The largest d is a size, without its sign.", "Where a cation has a lone pair, as Pb, Bi and Sn can, r²SCAN can greatly overstate the polar distortion, as it did in PbTiO₃ and Sn₂P₂S₆.", "The values leave out spin–orbit coupling.", "The remaining notes are on the crystal's structure and ground state.", "The gap in r²SCAN+rVV10 is typically 20 to 30% too narrow, by our tests."], "caution": "The crystal's structure or ground state is in some doubt; see the notes after the results.", "structure": {"cell": {"a": 13.688, "b": 3.704, "c": 6.407, "beta": 117.83}, "sites": [["Sn", "2a", 0, 0, 0], ["Sn", "2a", 0.5004, 0, 0.4974], ["Se", "2a", 0.1332, 0, 0.7982], ["S", "2a", 0.3799, 0, 0.711], ["S", "2a", 0.6196, 0, 0.2848], ["S", "2a", 0.8798, 0, 0.2128]], "relaxed_in": "r²SCAN+rVV10", "starting_structure": "a calculated one from the Open Quantum Materials Database"}, "values": {"powder_d_pm_per_V": 5.36, "largest_d_with_pump_and_harmonic_polarised_alike_pm_per_V": 7.86, "light_polarised_for_that_d": "at θ = 54° from z and φ = 79° from x", "d_pm_per_V": {"d32": -6.73, "d11": -4.72, "d13": -3.2, "d33": 0.86, "d31": -0.13, "d12": -0.06}, "refractive_indices_for_light_polarised": {"at θ = 62° from z and φ = 0° from x": 2.38, "along c": 2.837, "along b": 2.846}, "miller_ratio_pm_per_V": 0.022}, "ground_state": {"method": "r²SCAN+rVV10", "program": "dft", "energy_above_hull_meV_per_atom": 7, "magnetic_order": "none"}, "notes_on_the_results": {"notes": ["Miller's ratio is the powder's d over the cube of the mean linear susceptibility. The run bounds its own numerical error at 0.02 pm/V in an entry of d.", "The remaining notes are on the crystal's structure and ground state.", "The crystal's relaxation moved far from the starting structure."]}, "run_times": {"this_property": ["r²SCAN DFPT Raman tensors and χ⁽²⁾ with their ground state (6 atoms, 144 k-points, 847-point k-mesh for the density and further k-points of its own for the field's response): 2.8 min on 16 vCPUs (AMD EPYC)."]}}